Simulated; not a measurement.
{"material": "amorphous P₀.₈Be₀.₂O₂.₂ on InAlAs₂", "family": "amorphous insulators on silicon, germanium and other cubic channels", "design": {"channel": "InAlAs2", "host": "P", "guest": "Be", "share": 0.2, "nitrogen": 0}, "what": "one periodic stack of amorphous P₀.₈Be₀.₂O₂.₂ and InAlAs₂(001), with two interfaces", "formula": "Al24Be10In24As40O122P40", "method": "A stack is periodic, with two abrupt interfaces on InAlAs₂(001), and has no native oxide, interlayer, hydrogen or fixed charge. Both of the channel's faces end in Al and In. The insulator has just enough extra anions to take the electrons of the faces' cut bonds. The channel is an unstrained, ordered cell of eight atoms, and not a random alloy. The insulator was melted and quenched between the faces by the learned potential PET-MAD, with every mass set to 25 u, under restraints that keep the channel whole, its back bonds free of anions, the anions apart and the film unpolarised. Then r²SCAN relaxed it for up to about eight steps at one k-point, with the channel's inner planes held, and lined up the two sides by the potentials at their atoms. The insulator's edges are medians over 6 cells of the glass alone, which PET-MAD quenched and r²SCAN relaxed. They are from PBE0 with 1/ε∞ of exact exchange, in one snapshot of PET-MAD's zero-point and 300 K vibrations. The channel's edges are HSE06's at r²SCAN's lattice, with the valence edge raised as spin–orbit coupling raises r²SCAN's. The code is our DFT code, but for the channel's lattice and spin–orbit shift and the glass's ε∞, which are VASP's.", "check_against_measurements": {"summary": "This method failed its check, against internal photoemission from one group on 12 channels and photoemission from seven groups on silicon. Between channels, a change in the insulator's conduction edge over the channel's valence edge was 0.68 eV off (root mean square), where 0.5 was allowed and predicting no change gives 0.70. A change of insulator was 0.69 eV off for electrons, against 0.64, and 0.87 for holes, against 0.92. Without silica, both were about twice as far off as predicting no change. Against internal photoemission, the conduction edges of insulators other than silica lay 0.5 eV too low on silicon, on average, and 0.5 eV too high on germanium. Barriers for holes were 0.7 eV too high on average, and Al₂O₃'s and HfO₂'s on silicon 0.9 to 2.3 eV too high. Nine of the alloy channels weren't compared, SiGe among them. The channel's gap, which the barrier for electrons subtracts, is unchecked, as are the density, the permittivity and the bonds.", "properties": {}}, "caveats": ["The potential feels no long-range field, and it sets where the ions near the interface end up, and so the interface's dipole. Melting eight pairs again in r²SCAN moved their mean barriers by up to 0.7 eV, and the standard errors leave that out.", "A stack has a gap if r²SCAN gives it over 0.3 eV at its one k-point. The others are averaged in, and the mean is unsound if they are the majority.", "By our own rule, a cell is partly crystallised if its cations' strongest Bragg peak is over half a perfect crystal's. Glassy ones have 0.15 to 0.4 of it, and some lie between.", "The hybrid's gaps of these glasses can miss those of real films by about 2 eV either way. Silica's is 9.9 eV against a measured 8.9 (Afanas'ev and Stesmans, 2000)."], "this_stack": {"electron_barrier_ev": 5.027, "hole_barrier_ev": 3.09, "r2scan_gap_at_one_k_point_ev": 0.033}, "mean_of_all_stacks": {"electron_barrier_ev": 3.425, "hole_barrier_ev": 4.693, "percent_with_a_gap": 50.0}, "partly_crystallised": false, "strongest_bragg_peak_of_the_cations": 0.195, "mean_atom_of_the_channel_faces": {"bonds_to_insulator_anions": 2.438, "bonds_to_insulator_cations": 0.0, "bonds_along_the_face": 0.0, "share_with_under_four_bonds": 0.0}, "largest_force_left_ev_angstrom": 0.1, "quench_ps": 14.1, "structure_from_learned_potential": {"lattice_angstrom": [[11.771, 0.0, 0.0], [0.0, 11.771, 0.0], [0.0, 0.0, 38.432]], "sites_fractional": [["Al", 0.0335, 0.0783, 0.3958], ["In", 0.2344, 0.2302, 0.3607], ["Al", 0.0554, 0.5148, 0.3938], ["In", 0.2292, 0.7525, 0.3813], ["Al", 0.4774, 0.0485, 0.3831], ["In", 0.7509, 0.267, 0.3854], ["Al", 0.4889, 0.4724, 0.3948], ["In", 0.7607, 0.7706, 0.3824], ["As", 0.1032, 0.3901, 0.3419], ["As", 0.392, 0.1171, 0.3311], ["As", 0.0983, 0.886, 0.3451], ["As", 0.3893, 0.625, 0.349], ["As", 0.6058, 0.3763, 0.3448], ["As", 0.8879, 0.1314, 0.3475], ["As", 0.6079, 0.8659, 0.3427], ["As", 0.9133, 0.6314, 0.3518], ["Al", 0.9933, 0.251, 0.3065], ["In", 0.238, 0.9833, 0.3045], ["Al", 0.0057, 0.7512, 0.3068], ["In", 0.2561, 0.5089, 0.3073], ["Al", 0.5095, 0.2563, 0.3033], ["In", 0.7499, 0.9976, 0.3091], ["Al", 0.4975, 0.7429, 0.3067], ["In", 0.7579, 0.5054, 0.3109], ["As", 0.1142, 0.125, 0.268], ["As", 0.3858, 0.375, 0.268], ["As", 0.1142, 0.625, 0.268], ["As", 0.3858, 0.875, 0.268], ["As", 0.6142, 0.125, 0.268], ["As", 0.8858, 0.375, 0.268], ["As", 0.6142, 0.625, 0.268], ["As", 0.8858, 0.875, 0.268], ["Al", 0.0, 0.0, 0.2297], ["In", 0.25, 0.25, 0.2297], ["Al", 0.0, 0.5, 0.2297], ["In", 0.25, 0.75, 0.2297], ["Al", 0.5, 0.0, 0.2297], ["In", 0.75, 0.25, 0.2297], ["Al", 0.5, 0.5, 0.2297], ["In", 0.75, 0.75, 0.2297], ["As", 0.1142, 0.375, 0.1914], ["As", 0.3858, 0.125, 0.1914], ["As", 0.1142, 0.875, 0.1914], ["As", 0.3858, 0.625, 0.1914], ["As", 0.6142, 0.375, 0.1914], ["As", 0.8858, 0.125, 0.1914], ["As", 0.6142, 0.875, 0.1914], ["As", 0.8858, 0.625, 0.1914], ["Al", 0.0, 0.25, 0.1531], ["In", 0.25, 0.0, 0.1531], ["Al", 0.0, 0.75, 0.1531], ["In", 0.25, 0.5, 0.1531], ["Al", 0.5, 0.25, 0.1531], ["In", 0.75, 0.0, 0.1531], ["Al", 0.5, 0.75, 0.1531], ["In", 0.75, 0.5, 0.1531], ["As", 0.1142, 0.125, 0.1149], ["As", 0.3858, 0.375, 0.1149], ["As", 0.1142, 0.625, 0.1149], ["As", 0.3858, 0.875, 0.1149], ["As", 0.6142, 0.125, 0.1149], ["As", 0.8858, 0.375, 0.1149], ["As", 0.6142, 0.625, 0.1149], ["As", 0.8858, 0.875, 0.1149], ["Al", 0.9911, 0.0049, 0.0761], ["In", 0.2506, 0.2613, 0.074], ["Al", 0.0053, 0.5107, 0.075], ["In", 0.2476, 0.7522, 0.0792], ["Al", 0.4972, 0.0022, 0.078], ["In", 0.7524, 0.2498, 0.0731], ["Al", 0.4927, 0.503, 0.0785], ["In", 0.742, 0.7589, 0.0768], ["As", 0.1941, 0.4549, 0.0361], ["As", 0.3979, 0.1345, 0.0416], ["As", 0.1165, 0.8832, 0.043], ["As", 0.3541, 0.6038, 0.0421], ["As", 0.6018, 0.3798, 0.0397], ["As", 0.8811, 0.1142, 0.0313], ["As", 0.5937, 0.8718, 0.037], ["As", 0.889, 0.643, 0.0399], ["Al", 0.0141, 0.1597, 0.979], ["In", 0.247, 0.0229, 0.0086], ["Al", 0.0149, 0.7634, 0.0026], ["In", 0.2723, 0.3985, 0.9734], ["Al", 0.5097, 0.2435, 0.9963], ["In", 0.7011, 0.0248, 0.9984], ["Al", 0.4372, 0.785, 0.002], ["In", 0.7402, 0.5131, 0.0107], ["P", 0.7955, 0.8125, 0.5434], ["P", 0.5593, 0.7583, 0.563], ["O", 0.6066, 0.5579, 0.4059], ["O", 0.2421, 0.1295, 0.4869], ["O", 0.5654, 0.1805, 0.7355], ["O", 0.3734, 0.1148, 0.7669], ["P", 0.0617, 0.5732, 0.6321], ["O", 0.782, 0.432, 0.4115], ["O", 0.0787, 0.3071, 0.6355], ["O", 0.3879, 0.4868, 0.5297], ["O", 0.3247, 0.9829, 0.816], ["P", 0.6548, 0.9511, 0.7879], ["P", 0.0881, 0.8839, 0.4466], ["O", 0.1726, 0.0888, 0.8774], ["O", 0.1656, 0.8353, 0.6861], ["O", 0.5812, 0.0298, 0.9005], ["O", 0.1735, 0.0966, 0.3868], ["O", 0.3399, 0.3299, 0.3943], ["O", 0.0272, 0.6647, 0.6073], ["O", 0.4537, 0.9141, 0.8634], ["O", 0.8753, 0.4027, 0.9936], ["O", 0.038, 0.4752, 0.9558], ["O", 0.8214, 0.0975, 0.6646], ["O", 0.8348, 0.7062, 0.7026], ["P", 0.699, 0.0352, 0.4188], ["O", 0.5175, 0.8109, 0.4581], ["O", 0.6841, 0.5654, 0.6185], ["O", 0.1515, 0.161, 0.9922], ["P", 0.4504, 0.9981, 0.8942], ["O", 0.7393, 0.5982, 0.9626], ["O", 0.6834, 0.9812, 0.6268], ["Be", 0.981, 0.3638, 0.6555], ["O", 0.7054, 0.9442, 0.948], ["O", 0.8017, 0.0075, 0.8933], ["O", 0.643, 0.7259, 0.6661], ["O", 0.6251, 0.0723, 0.387], ["O", 0.4974, 0.2103, 0.6718], ["O", 0.956, 0.5362, 0.5589], ["O", 0.842, 0.7266, 0.5692], ["O", 0.1592, 0.5131, 0.5364], ["P", 0.8954, 0.3114, 0.5087], ["O", 0.5238, 0.3431, 0.4223], ["O", 0.5812, 0.5187, 0.867], ["P", 0.492, 0.5557, 0.5248], ["O", 0.8412, 0.7729, 0.5053], ["O", 0.2546, 0.4856, 0.8602], ["P", 0.8076, 0.5712, 0.9311], ["O", 0.5998, 0.476, 0.5195], ["O", 0.2427, 0.3286, 0.5114], ["P", 0.7201, 0.5374, 0.4248], ["O", 0.0279, 0.7326, 0.5343], ["Be", 0.2619, 0.4669, 0.5137], ["O", 0.2913, 0.7416, 0.636], ["O", 0.3296, 0.5623, 0.9601], ["O", 0.466, 0.8357, 0.5572], ["O", 0.8007, 0.9344, 0.5485], ["O", 0.8494, 0.4417, 0.9294], ["P", 0.0195, 0.3032, 0.441], ["O", 0.7844, 0.6489, 0.423], ["O", 0.3345, 0.8778, 0.9866], ["P", 0.0661, 0.1278, 0.8548], ["Be", 0.9657, 0.6719, 0.5682], ["O", 0.3179, 0.751, 0.9292], ["O", 0.9789, 0.0425, 0.7733], ["O", 0.9268, 0.2803, 0.4687], ["O", 0.4091, 0.3035, 0.9717], ["O", 0.975, 0.633, 0.4762], ["O", 0.4855, 0.7041, 0.967], ["O", 0.2408, 0.5132, 0.4728], ["O", 0.6709, 0.8384, 0.8907], ["Be", 0.8611, 0.0576, 0.756], ["O", 0.8844, 0.2128, 0.5306], ["O", 0.0085, 0.2308, 0.8653], ["O", 0.9815, 0.8895, 0.9078], ["O", 0.7711, 0.9317, 0.4116], ["O", 0.9998, 0.3937, 0.514], ["O", 0.0149, 0.4237, 0.4277], ["O", 0.4301, 0.1491, 0.4157], ["P", 0.392, 0.6564, 0.9422], ["P", 0.7275, 0.5129, 0.5045], ["O", 0.2771, 0.273, 0.8718], ["O", 0.3184, 0.6974, 0.4469], ["O", 0.3672, 0.9026, 0.7568], ["O", 0.6852, 0.9083, 0.824], ["P", 0.7061, 0.5683, 0.8574], ["Be", 0.7204, 0.8125, 0.8497], ["O", 0.5964, 0.4517, 0.9301], ["O", 0.1228, 0.6145, 0.9107], ["P", 0.0322, 0.9317, 0.9442], ["O", 0.633, 0.0486, 0.6898], ["O", 0.9812, 0.0176, 0.8566], ["O", 0.773, 0.8995, 0.6825], ["O", 0.3551, 0.2871, 0.4588], ["O", 0.4589, 0.6096, 0.9092], ["O", 0.6084, 0.0019, 0.4486], ["O", 0.5229, 0.6261, 0.5584], ["P", 0.492, 0.9317, 0.448], ["O", 0.0172, 0.8458, 0.4789], ["O", 0.1588, 0.9175, 0.9449], ["O", 0.8629, 0.8383, 0.857], ["O", 0.5906, 0.8583, 0.7673], ["P", 0.6835, 0.6849, 0.6271], ["O", 0.158, 0.496, 0.6159], ["P", 0.1535, 0.3584, 0.6074], ["P", 0.0537, 0.6053, 0.9414], ["Be", 0.299, 0.8709, 0.9455], ["O", 0.2015, 0.9276, 0.4599], ["O", 0.7842, 0.3837, 0.5043], ["Be", 0.5063, 0.1214, 0.7655], ["O", 0.752, 0.6051, 0.8975], ["O", 0.4472, 0.9312, 0.4101], ["O", 0.0179, 0.9796, 0.4296], ["O", 0.6149, 0.1591, 0.9817], ["O", 0.3927, 0.9587, 0.9264], ["O", 0.1228, 0.638, 0.6639], ["P", 0.5202, 0.4905, 0.9026], ["P", 0.5838, 0.1778, 0.6966], ["O", 0.5726, 0.0526, 0.7923], ["O", 0.1102, 0.2132, 0.7583], ["O", 0.9037, 0.2897, 0.6787], ["O", 0.9949, 0.2184, 0.4128], ["P", 0.9048, 0.9354, 0.8773], ["O", 0.1856, 0.0097, 0.7672], ["P", 0.2717, 0.1661, 0.8977], ["O", 0.1068, 0.7863, 0.4216], ["O", 0.4234, 0.404, 0.8943], ["Be", 0.2846, 0.013, 0.4738], ["O", 0.7598, 0.9884, 0.7676], ["O", 0.1426, 0.2831, 0.4548], ["O", 0.6863, 0.5146, 0.464], ["O", 0.0674, 0.361, 0.5737], ["P", 0.7717, 0.7666, 0.6762], ["P", 0.9706, 0.7329, 0.4991], ["O", 0.804, 0.7465, 0.6356], ["P", 0.8259, 0.1999, 0.6921], ["Be", 0.4357, 0.7143, 0.4668], ["P", 0.0496, 0.4604, 0.5471], ["O", 0.2257, 0.3914, 0.9215], ["O", 0.9219, 0.6402, 0.9337], ["O", 0.4133, 0.992, 0.4726], ["O", 0.9728, 0.276, 0.9516], ["O", 0.8546, 0.1508, 0.7269], ["O", 0.69, 0.6835, 0.8416], ["O", 0.6633, 0.7677, 0.5377], ["O", 0.9666, 0.8608, 0.971], ["O", 0.485, 0.6342, 0.4938], ["P", 0.4146, 0.2743, 0.422], ["O", 0.4235, 0.7944, 0.8122], ["O", 0.3845, 0.5174, 0.4246], ["P", 0.6872, 0.947, 0.9097], ["O", 0.3929, 0.1078, 0.8804], ["O", 0.9919, 0.0541, 0.9471], ["O", 0.0849, 0.6675, 0.975], ["P", 0.1999, 0.7489, 0.6613], ["O", 0.7796, 0.4819, 0.8429], ["P", 0.0902, 0.1063, 0.7759], ["P", 0.2805, 0.5726, 0.4408], ["P", 0.9324, 0.3941, 0.959], ["O", 0.7021, 0.2493, 0.6913], ["P", 0.2851, 0.403, 0.8865], ["P", 0.3534, 0.8659, 0.8368], ["P", 0.2459, 0.254, 0.4808], ["Be", 0.4666, 0.8382, 0.7762], ["O", 0.6105, 0.7611, 0.6015], ["O", 0.1152, 0.1152, 0.8177], ["O", 0.2553, 0.8267, 0.8562], ["O", 0.9744, 0.4967, 0.6488], ["O", 0.7606, 0.1434, 0.4288], ["O", 0.1838, 0.5764, 0.4111], ["P", 0.316, 0.0039, 0.7751], ["O", 0.2643, 0.315, 0.5984], ["P", 0.7203, 0.0062, 0.6617]]}, "structure_after_r2scan": {"lattice_angstrom": [[11.771, 0.0, 0.0], [0.0, 11.771, 0.0], [0.0, 0.0, 38.432]], "sites_fractional": [["Al", 0.0149, 0.0842, 0.4001], ["In", 0.2192, 0.2242, 0.3621], ["Al", 0.0492, 0.509, 0.3934], ["In", 0.2277, 0.7604, 0.3898], ["Al", 0.4508, 0.0561, 0.3884], ["In", 0.7429, 0.2631, 0.3858], ["Al", 0.4829, 0.4772, 0.3973], ["In", 0.768, 0.7596, 0.3888], ["As", 0.0981, 0.3898, 0.3413], ["As", 0.3836, 0.1163, 0.3336], ["As", 0.1012, 0.878, 0.3462], ["As", 0.384, 0.63, 0.3509], ["As", 0.5977, 0.3762, 0.3463], ["As", 0.883, 0.1305, 0.348], ["As", 0.6304, 0.8426, 0.3407], ["As", 0.908, 0.6239, 0.3522], ["Al", 0.9912, 0.2488, 0.3062], ["In", 0.235, 0.9809, 0.3046], ["Al", 0.0036, 0.7478, 0.3075], ["In", 0.2556, 0.5089, 0.3081], ["Al", 0.504, 0.2528, 0.3045], ["In", 0.75, 0.0002, 0.3087], ["Al", 0.4898, 0.7401, 0.3065], ["In", 0.7523, 0.5007, 0.311], ["As", 0.1142, 0.125, 0.268], ["As", 0.3858, 0.375, 0.268], ["As", 0.1142, 0.625, 0.268], ["As", 0.3858, 0.875, 0.268], ["As", 0.6142, 0.125, 0.268], ["As", 0.8858, 0.375, 0.268], ["As", 0.6142, 0.625, 0.268], ["As", 0.8858, 0.875, 0.268], ["Al", 0.0, 0.0, 0.2297], ["In", 0.25, 0.25, 0.2297], ["Al", 0.0, 0.5, 0.2297], ["In", 0.25, 0.75, 0.2297], ["Al", 0.5, 0.0, 0.2297], ["In", 0.75, 0.25, 0.2297], ["Al", 0.5, 0.5, 0.2297], ["In", 0.75, 0.75, 0.2297], ["As", 0.1142, 0.375, 0.1914], ["As", 0.3858, 0.125, 0.1914], ["As", 0.1142, 0.875, 0.1914], ["As", 0.3858, 0.625, 0.1914], ["As", 0.6142, 0.375, 0.1914], ["As", 0.8858, 0.125, 0.1914], ["As", 0.6142, 0.875, 0.1914], ["As", 0.8858, 0.625, 0.1914], ["Al", 0.0, 0.25, 0.1531], ["In", 0.25, 0.0, 0.1531], ["Al", 0.0, 0.75, 0.1531], ["In", 0.25, 0.5, 0.1531], ["Al", 0.5, 0.25, 0.1531], ["In", 0.75, 0.0, 0.1531], ["Al", 0.5, 0.75, 0.1531], ["In", 0.75, 0.5, 0.1531], ["As", 0.1142, 0.125, 0.1149], ["As", 0.3858, 0.375, 0.1149], ["As", 0.1142, 0.625, 0.1149], ["As", 0.3858, 0.875, 0.1149], ["As", 0.6142, 0.125, 0.1149], ["As", 0.8858, 0.375, 0.1149], ["As", 0.6142, 0.625, 0.1149], ["As", 0.8858, 0.875, 0.1149], ["Al", 0.9943, 0.9991, 0.0749], ["In", 0.2485, 0.2608, 0.0749], ["Al", 0.0081, 0.506, 0.0746], ["In", 0.2473, 0.7515, 0.0784], ["Al", 0.4993, 0.9977, 0.0774], ["In", 0.7525, 0.2483, 0.0722], ["Al", 0.4923, 0.501, 0.0775], ["In", 0.743, 0.7573, 0.0769], ["As", 0.1864, 0.4433, 0.0352], ["As", 0.3964, 0.1317, 0.0424], ["As", 0.1175, 0.8792, 0.0389], ["As", 0.3453, 0.5945, 0.0415], ["As", 0.5985, 0.3745, 0.0378], ["As", 0.8823, 0.1072, 0.0311], ["As", 0.592, 0.8623, 0.0363], ["As", 0.8882, 0.6395, 0.0401], ["Al", 0.0155, 0.1484, 0.9791], ["In", 0.2537, 0.0218, 0.0051], ["Al", 0.0163, 0.7446, 0.0006], ["In", 0.2558, 0.3465, 0.972], ["Al", 0.5114, 0.2282, 0.9955], ["In", 0.706, 0.0086, 0.9971], ["Al", 0.4346, 0.7694, 0.0016], ["In", 0.7406, 0.5096, 0.0104], ["P", 0.7698, 0.8191, 0.5412], ["P", 0.5333, 0.7634, 0.5561], ["O", 0.6038, 0.5524, 0.41], ["O", 0.2361, 0.1301, 0.4945], ["O", 0.5233, 0.186, 0.7479], ["O", 0.3521, 0.0938, 0.7841], ["P", 0.0109, 0.5896, 0.6381], ["O", 0.7798, 0.4254, 0.4112], ["O", 0.0399, 0.325, 0.6398], ["O", 0.3707, 0.4835, 0.5294], ["O", 0.2951, 0.925, 0.8209], ["P", 0.6475, 0.9392, 0.7882], ["P", 0.0721, 0.8923, 0.4497], ["O", 0.1757, 0.0584, 0.8692], ["O", 0.1412, 0.8154, 0.7058], ["O", 0.5797, 0.9989, 0.8978], ["O", 0.1539, 0.0964, 0.3898], ["O", 0.2945, 0.3218, 0.4019], ["O", 0.9783, 0.6824, 0.6137], ["O", 0.4608, 0.8778, 0.8593], ["O", 0.8774, 0.3986, 0.9941], ["O", 0.0332, 0.446, 0.951], ["O", 0.7494, 0.1224, 0.6649], ["O", 0.7681, 0.7403, 0.7021], ["P", 0.6771, 0.0255, 0.4185], ["O", 0.5024, 0.8058, 0.4575], ["O", 0.6594, 0.5925, 0.6143], ["O", 0.1575, 0.1723, 0.9882], ["P", 0.4518, 0.9595, 0.8905], ["O", 0.7285, 0.5821, 0.9602], ["O", 0.5991, 0.016, 0.6291], ["Be", 0.9361, 0.3756, 0.6581], ["O", 0.7043, 0.9253, 0.9464], ["O", 0.802, 0.9864, 0.8917], ["O", 0.5871, 0.7436, 0.6606], ["O", 0.6009, 0.0502, 0.3861], ["O", 0.4694, 0.2834, 0.6899], ["O", 0.9419, 0.5547, 0.5619], ["O", 0.8133, 0.7423, 0.5698], ["O", 0.1448, 0.5256, 0.5387], ["P", 0.8867, 0.317, 0.513], ["O", 0.4944, 0.3446, 0.4223], ["O", 0.5625, 0.5258, 0.8663], ["P", 0.475, 0.5507, 0.5232], ["O", 0.8296, 0.7768, 0.5055], ["O", 0.2322, 0.4455, 0.8569], ["P", 0.7984, 0.5494, 0.9295], ["O", 0.5826, 0.4699, 0.5206], ["O", 0.2153, 0.3339, 0.515], ["P", 0.7176, 0.5251, 0.428], ["O", 0.008, 0.7527, 0.5404], ["Be", 0.2418, 0.4706, 0.5156], ["O", 0.2383, 0.7453, 0.6466], ["O", 0.3272, 0.5173, 0.9637], ["O", 0.4403, 0.8354, 0.5451], ["O", 0.763, 0.9416, 0.5446], ["O", 0.835, 0.4182, 0.93], ["P", 0.0043, 0.305, 0.4443], ["O", 0.7831, 0.6363, 0.4287], ["O", 0.3433, 0.8728, 0.9859], ["P", 0.0614, 0.1121, 0.8542], ["Be", 0.9378, 0.6892, 0.5726], ["O", 0.2949, 0.7158, 0.9399], ["O", 0.964, 0.0322, 0.7723], ["O", 0.9059, 0.304, 0.4711], ["O", 0.403, 0.2664, 0.9698], ["O", 0.9806, 0.6439, 0.4819], ["O", 0.4756, 0.6719, 0.9698], ["O", 0.2273, 0.5146, 0.4733], ["O", 0.6783, 0.812, 0.8894], ["Be", 0.8482, 0.0501, 0.754], ["O", 0.8948, 0.2113, 0.5316], ["O", 0.016, 0.2038, 0.8751], ["O", 0.9913, 0.8849, 0.905], ["O", 0.7536, 0.9237, 0.4139], ["O", 0.9824, 0.4084, 0.518], ["O", 0.0184, 0.4221, 0.4292], ["O", 0.4097, 0.1518, 0.4211], ["P", 0.377, 0.621, 0.9472], ["P", 0.7128, 0.5052, 0.5074], ["O", 0.285, 0.2397, 0.8688], ["O", 0.3036, 0.6989, 0.4463], ["O", 0.357, 0.8945, 0.7593], ["O", 0.6924, 0.8872, 0.8218], ["P", 0.6937, 0.5478, 0.8553], ["Be", 0.7277, 0.79, 0.8468], ["O", 0.5845, 0.4347, 0.9264], ["O", 0.1178, 0.5972, 0.9102], ["P", 0.0376, 0.9154, 0.9428], ["O", 0.5625, 0.0858, 0.6927], ["O", 0.9749, 0.003, 0.8523], ["O", 0.69, 0.9277, 0.6832], ["O", 0.3363, 0.2904, 0.4644], ["O", 0.4349, 0.588, 0.9112], ["O", 0.5878, 0.9975, 0.4489], ["O", 0.5004, 0.6299, 0.5553], ["P", 0.4719, 0.9269, 0.4495], ["O", 0.0098, 0.8581, 0.4839], ["O", 0.1647, 0.9044, 0.944], ["O", 0.869, 0.8165, 0.8562], ["O", 0.5819, 0.8508, 0.7664], ["P", 0.6441, 0.7108, 0.623], ["O", 0.1136, 0.5186, 0.6229], ["P", 0.1208, 0.3818, 0.6144], ["P", 0.0475, 0.58, 0.9403], ["Be", 0.2984, 0.8467, 0.9462], ["O", 0.186, 0.9423, 0.46], ["O", 0.7678, 0.3776, 0.5147], ["Be", 0.4831, 0.1103, 0.7774], ["O", 0.7498, 0.58, 0.8948], ["O", 0.4213, 0.9305, 0.412], ["O", 0.9952, 0.9824, 0.4324], ["O", 0.6242, 0.1491, 0.9837], ["O", 0.3954, 0.9135, 0.922], ["O", 0.0613, 0.6513, 0.6721], ["P", 0.5048, 0.4776, 0.9004], ["P", 0.544, 0.212, 0.7101], ["O", 0.5622, 0.0335, 0.7982], ["O", 0.1086, 0.1861, 0.752], ["O", 0.8572, 0.2985, 0.6796], ["O", 0.9695, 0.2199, 0.4171], ["P", 0.9065, 0.9186, 0.8749], ["O", 0.1683, 0.9884, 0.7742], ["P", 0.2715, 0.13, 0.8929], ["O", 0.09, 0.7925, 0.4254], ["O", 0.4151, 0.3884, 0.8887], ["Be", 0.2711, 0.0148, 0.4788], ["O", 0.7428, 0.9895, 0.7662], ["O", 0.1192, 0.264, 0.4604], ["O", 0.6862, 0.4852, 0.4658], ["O", 0.0493, 0.3794, 0.5778], ["P", 0.7063, 0.7976, 0.6748], ["P", 0.9627, 0.7445, 0.5038], ["O", 0.7525, 0.787, 0.635], ["P", 0.7883, 0.2061, 0.6956], ["Be", 0.4221, 0.7092, 0.4664], ["P", 0.0341, 0.477, 0.5505], ["O", 0.2238, 0.3558, 0.9189], ["O", 0.9154, 0.6134, 0.9329], ["O", 0.3974, 0.9839, 0.4758], ["O", 0.9515, 0.253, 0.9525], ["O", 0.8452, 0.1376, 0.7233], ["O", 0.6972, 0.662, 0.8384], ["O", 0.6427, 0.7649, 0.5331], ["O", 0.9722, 0.835, 0.9668], ["O", 0.4719, 0.6202, 0.4901], ["P", 0.385, 0.2772, 0.4261], ["O", 0.4223, 0.7585, 0.8082], ["O", 0.3699, 0.5195, 0.4242], ["P", 0.6893, 0.9221, 0.9078], ["O", 0.3908, 0.0683, 0.8771], ["O", 0.9968, 0.035, 0.9502], ["O", 0.0745, 0.6338, 0.9757], ["P", 0.156, 0.7471, 0.6747], ["O", 0.7476, 0.4467, 0.8418], ["P", 0.077, 0.0927, 0.7743], ["P", 0.2656, 0.572, 0.441], ["P", 0.9228, 0.375, 0.9586], ["O", 0.6748, 0.2592, 0.7092], ["P", 0.2772, 0.3704, 0.8832], ["P", 0.3561, 0.8139, 0.8371], ["P", 0.2275, 0.2529, 0.4862], ["Be", 0.4592, 0.8226, 0.7745], ["O", 0.5727, 0.7821, 0.5953], ["O", 0.0862, 0.1331, 0.8154], ["O", 0.281, 0.7563, 0.8612], ["O", 0.9234, 0.5075, 0.6521], ["O", 0.7354, 0.1366, 0.4271], ["O", 0.1712, 0.58, 0.4113], ["P", 0.2978, 0.9784, 0.7827], ["O", 0.2369, 0.3457, 0.6097], ["P", 0.6424, 0.0384, 0.6635]]}, "definitions": "The barrier for holes is the channel's valence edge less the insulator's, and that for electrons is the insulator's conduction edge less the channel's. By our own rule, the glass's valence edge passes over one filled level for every 20 anions, which in oxides usually puts it 0.2 to 0.7 eV under the highest, and with nitrogen can put it further. Its conduction edge passes over up to as many empty levels that are spread over fewer than ten atoms.", "run_times": ["r²SCAN and HSE06 on the channel's crystal in our DFT code (8 atoms): 322 s on 16 vCPUs (Intel Xeon).", "melt, quench and vibrations of the glass with PET-MAD, 6 runs (112 atoms): 1,100 to 1,653 s each on 4 vCPUs (Intel Xeon).", "r²SCAN relaxation of the glass in our DFT code, 6 runs (112 atoms): 494 to 1,144 s each on 16 vCPUs (AMD EPYC, Intel Xeon).", "levels of the glass in our DFT code, once with HSE06 and twice with dielectric-dependent PBE0, 6 runs (112 atoms): 180 to 362 s each on 16 vCPUs (AMD EPYC, Intel Xeon).", "melt and quench of the insulator on the channel with PET-MAD, 10 runs (260 atoms): 673 to 1,582 s each on 16 vCPUs (AMD EPYC, Intel Xeon).", "r²SCAN relaxation of the stack in our DFT code, 10 runs (260 atoms): 353 to 627 s each on 16 vCPUs (AMD EPYC, Intel Xeon)."]}